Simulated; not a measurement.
{"formula": "Na3Li3CoBr8", "space_group": "R-3m", "property": "refractive index and optical absorption", "method": {"name": "r²SCAN+U+rVV10 by independent particles, moved to HSE06's gap, without excitons, local fields, phonons or spin–orbit coupling", "program": "dft", "known_error": "We have no test on magnets, and in our tests on 54 other crystals with direct gaps over 1.2 eV, it missed the refractive index measured below the gap by 3% on average."}, "notes": ["In a magnet one shift for all transitions is crude, and those within an ion's own shell, which colour many such crystals, are missing.", "The onsets share the error of HSE06's gap. In our tests on 44 magnetic insulators of 3d metals, HSE06 missed the measured gap, mostly an edge of absorption, by 0.7 eV on average, and was usually too wide.", "The remaining notes are on the crystal's structure and ground state.", "In our tests on five chlorides and bromides, the gap in r²SCAN with a U was up to 1.5 eV too narrow.", "r²SCAN+U+rVV10 can choose the wrong magnetic order, or give one to a crystal that really has none."], "caution": "Some of these results are doubtful; see the notes after them.", "structure": {"cell": {"a": 7.865, "c": 19.96}, "sites": [["Na", "9d", 0.5, 0, 0.5], ["Li", "9e", 0.5, 0, 0], ["Co", "3a", 0, 0, 0], ["Br", "6c", 0, 0, 0.2563], ["Br", "18h", 0.161, 0.839, 0.0735]], "relaxed_in": "r²SCAN+U+rVV10 (U = 2.3 eV on Co)", "starting_structure": "a calculated one from the Alexandria database"}, "values": {"refractive_index_at_long_wavelengths": 1.78, "electronic_permittivity": 3.16, "refractive_index_at_589_nm": 1.81, "birefringence_at_long_wavelengths": 0.004, "birefringence_at_589_nm": 0.005, "abbe_number": 35, "onset_of_direct_absorption_at_1_per_μm_eV": 4.27, "onset_above_band_gap_eV": 0.37, "onset_of_direct_absorption_at_10_per_μm_eV": 4.83, "direct_absorption_at_589_nm_per_μm": 0, "efficiency_of_an_ideal_solar_cell_0.5_μm_thick_by_direct_absorption_percent": 0.0}, "ground_state": {"method": "r²SCAN+U+rVV10", "program": "dft", "energy_above_hull_meV_per_atom": 14, "magnetic_order": "antiferromagnetic"}, "notes_on_the_results": {"notes": ["Every transition is moved up by 0.94 eV, which makes the least direct gap 3.90 eV, as in HSE06. That is also its band gap.", "The transition across r²SCAN+U+rVV10's least direct gap is forbidden or nearly so: its Kane energy 2|p|²/m is under 0.01 eV. The first transition at that point whose mean Kane energy is 1 eV or more lies 2.06 eV higher.", "Direct absorption that is under 1 per μm, but can still matter in a thick piece, begins at the least direct gap of 3.90 eV.", "The polarisations' onsets lie close together: their spread, from where one reaches 1 per μm to where all do, is 0.03 eV.", "Up to 11 eV, the mean ε₂, smoothed by 0.1 eV, has a peak of 0.76 at 4.9 eV.", "The order of its spins splits polarisations that the given structure makes alike, so the spread of the onsets is unsure, and the birefringence may owe something to that order.", "The remaining notes are on the crystal's structure and ground state.", "The spins lie 7.9 Å or more apart and hardly couple, so they would be paramagnetic at all but the lowest temperatures."]}, "run_times": {"this_property": ["HSE06 single point with band energies (30 atoms, 12 k-points, bands at 7 k-points, spin-polarised): 1.9 min on 32 vCPUs (Intel Xeon).", "r²SCAN+U+rVV10 single point with independent-particle optics (30 atoms, 64 k-points, 250 bands, k·p interpolation between the k-points, spin-polarised): 3.3 min on 16 vCPUs (Intel Xeon).", "r²SCAN+U+rVV10 single point with independent-particle optics (30 atoms, 64 k-points, 1 k-point for the optics, 69 empty bands, spin-polarised): 98 s on 16 vCPUs (Intel Xeon).", "Together these used 2.3 vCPU-hours."]}}